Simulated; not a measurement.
{"step": "NH3* → NH2* + H*", "face": "Pt(111)", "about": "Part of a network of reactions for the thermal atomic layer deposition of Pt on itself. The slab was cut from the crystal at rev-vdW-DF2's lattice (a = 3.954 Å), and is 6.8 Å thick, with its lowest 50% of atoms held. In rev-vdW-DF2's tests of this slab with Cl, CO and an adatom, a finer k-mesh than the energies' moved an energy of adsorption by up to 0.02 eV (1.5%), a wider cell (where the site was the same) by 0.03 eV (1.7%), and more held layers by 0.04 eV (2.7%), where the percentages are of those energies' mean size.", "method": "Plane-wave PAW DFT in our DFT code. rev-vdW-DF2 made the structures and vibrations, from starts that learned potentials proposed, and r²SCAN+rVV10, optB88-vdW and RPBE are single points on those structures. optB88-vdW is close kin to rev-vdW-DF2, so their agreement shows little, and RPBE has no dispersion, so it binds large fragments too weakly. A star marks what is adsorbed. Each fragment is alone in its cell on a clean face, where a film that grows is crowded and rough. Energies are electronic, with no zero-point energy unless they say so. The slab is Pt76, with its lowest 38 atoms held, in a cell of 1.29 nm² by 22.5 Å, with a dipole correction. Its k-mesh is 2×2 shifted for structures and 3×3 shifted for energies, which are extrapolated from a Gaussian smearing of 0.2 eV. Each energy had a search for lower electronic states. rev-vdW-DF2's also tested for a magnet, and the other methods have spin only where it found one. Wavenumbers are with the slab held still, so by the reduced mass the stretch of a bond to one of its atoms is too low, by up to about half where that atom is much the lighter. Reactants and products are each at their lowest found, and apart, from runs that aren't among those timed here. Free molecules and solids were relaxed in rev-vdW-DF2 too, in cells and meshes of their own, and each method has one cutoff for them and the slab. Atoms count as bonded within 1.22 times the sum of their covalent radii plus 0.1 Å, and hollows of different stacking aren't told apart.", "search": "The learned potential PET-MAD began 18 scans and 40 guesses with the bonds half made, and refined the lowest, which it also tried at 24 other places. Another learned potential climbed from 32 copies of the lowest tops. DFT tried 1 of the lowest paths, and a lower one may exist. Moves between sites and conformers are taken to be faster than the step. One calculator jumped between all these structures, which is the likely cause of any warning on its trajectory's energy.", "known_errors": ["Against 15 barriers of small molecules on Ru, Rh, Ir and NiAl, derived from measurements (three are those of functionals that match molecular beams, one of them RPBE), the mean absolute error was 0.41 eV (46% of the mean size) in rev-vdW-DF2, 0.50 (55%) in r²SCAN+rVV10, 0.35 (39%) in optB88-vdW and 0.16 (18%) in RPBE. On average rev-vdW-DF2 put the 7 from the gas 0.56 eV (77%) too low, the 5 splittings on the surface 0.29 eV (31%) too low and the 3 recombinations 0.28 eV (22%) too high. In rev-vdW-DF2, 29 differences between them of over 0.2 eV (0.87 on average) were 58% off, and 86% had the right sign. So rev-vdW-DF2 missed our pass mark (0.2 eV and 25%, with differences under 50% off and 85% right in sign). RPBE met it. Trends between faces are barely tested. No measured case had a halogen, a precursor or a large ligand, or was on Mo or a silicide.", "A random 162 steps were searched again on PET-MAD alone, about three times as hard and from another seed. In rev-vdW-DF2 its top was over 0.1 eV lower (about 14% of a typical barrier) in 24, and that much higher in 11. Only 10 of the lower ones were converged saddles that lead to the products, and those were at most 0.5 eV lower.", "As a test of the program alone, VASP made r²SCAN+rVV10 single points on the same structures for 1099 steps of smaller fragments without spin. Its barriers differed from our DFT code's by a mean 0.004 eV (0.6% of their mean size), and by at most 0.03."], "outcome": "The top is a saddle that was converged on DFT's forces, with a negative curvature along its mode. DFT relaxations from its two sides gave the structures before and after it. Those could stop at 0.05 eV/Å, so either may be a shelf and no true minimum.", "top_above_the_reactants_eV": {"rev-vdW-DF2": 1.38, "r²SCAN+rVV10": 1.41, "optB88-vdW": 1.38, "RPBE": 1.41, "range": "0.03 eV, 2% of their mean size (0.03 eV without RPBE)"}, "top_above_the_free_molecule_eV": {"rev-vdW-DF2": 0.19, "r²SCAN+rVV10": 0.05, "optB88-vdW": 0.21, "RPBE": 0.79, "range": "0.74 eV, 239% of their mean size (0.16 eV without RPBE)", "signs": "agree"}, "reaction_energy_eV": {"rev-vdW-DF2": 0.56, "r²SCAN+rVV10": 0.44, "optB88-vdW": 0.65, "RPBE": 0.75, "range": "0.31 eV, 52% of their mean size (0.21 eV without RPBE)", "signs": "agree"}, "rates": {"about": "By transition-state theory, at kT/h over the highest in free energy of the top and the two sides, with no tunnelling, diffusion or count of equivalent paths. Where two fragments meet, a constant is per site, and is to be multiplied by both coverages. The adsorbate's atoms vibrate harmonically on a rigid slab, with imaginary modes and those under 50 cm⁻¹ raised to that, which understates the entropy of what is loosely bound.", "°C": [200, 300, 400], "forward": {"rev-vdW-DF2_zero_point_change_to_the_top_eV": -0.21, "rev-vdW-DF2_prefactor_over_the_top_at_300_°C_per_s": "1.6e+12", "log10_rate_constant_per_s": {"rev-vdW-DF2": [-0.3, 2.0, 3.5], "r²SCAN+rVV10": [-0.7, 1.6, 3.3], "optB88-vdW": [-0.3, 1.9, 3.5], "RPBE": [-0.6, 1.7, 3.3], "range": [0.4, 0.4, 0.2], "range_without_RPBE": [0.4, 0.4, 0.2]}}, "backward": {"rev-vdW-DF2_zero_point_change_to_the_top_eV": -0.04, "rev-vdW-DF2_prefactor_over_the_top_at_300_°C_per_s": "3.4e+13", "log10_rate_constant_per_s": {"rev-vdW-DF2": [5.2, 6.7, 7.8], "r²SCAN+rVV10": [3.5, 5.4, 6.6], "optB88-vdW": [6.1, 7.5, 8.4], "RPBE": [6.9, 8.1, 9.0], "range": [3.4, 2.7, 2.4], "range_without_RPBE": [2.6, 2.1, 1.8]}}, "from_the_gas": {"about": "Of an ideal gas that is trapped at every collision, and then either leaves or takes this step, on 15 sites a nm².", "collisions_per_site_and_s_at_10_Pa": [20000.0, 18000.0, 16000.0], "log10_chance_per_collision": {"rev-vdW-DF2": [-4.1, -3.8, -3.6], "r²SCAN+rVV10": [-2.6, -2.6, -2.6], "optB88-vdW": [-4.4, -4.0, -3.8], "RPBE": [-10.5, -9.1, -8.1], "range": [7.9, 6.5, 5.5], "range_without_RPBE": [1.8, 1.4, 1.2]}}}, "in_rev-vdW-DF2": {"apart": {"NH3*": "N to 1 Pt", "H*": "H to 3 Pt", "NH2*": "N to 2 Pt"}, "along_the_path": {"before": {"eV_against_the_top_on_the_structures_mesh": -1.39, "parting_N1–H4_Å": 1.02, "bonded": "N to 1 Pt"}, "top": {"eV_against_the_top_on_the_structures_mesh": 0.0, "parting_N1–H4_Å": 1.88, "bonded": "N to 1 Pt; H to 1 Pt"}, "after": {"eV_against_the_top_on_the_structures_mesh": -0.16, "parting_N1–H4_Å": 3.21, "bonded": "N to 1 Pt; H to 1 Pt"}}, "at_the_top": {"bonds_to_the_slab_Å": {"N1–Pt(s)": [2.02], "H4–Pt(s)": [1.6]}, "own_bonds_Å": {"N1–H2": 1.02, "N1–H3": 1.02}, "bader_charge_e": -0.02, "bader_charges_e": {"N1": -0.89, "H2": 0.37, "H3": 0.37, "H4": 0.14}, "work_function_eV": {"clean": 5.95, "with_it": 5.58}, "d_band_centre_of_the_bonded_atoms_when_clean_eV": -2.18, "largest_move_of_a_slab_atom_Å": 0.14, "wavenumbers_cm-1": "387i 126 216 268 483 560 665 836 1445 1748 3329 3447", "structure_Å": "N1 0.00 0.00 2.11; H2 -0.17 0.90 2.57; H3 0.79 -0.47 2.57; H4 -1.46 -1.07 1.58; Pt(s) 0.32 0.21 0.13; Pt(s) -1.96 -1.46 0.11"}}, "notes": ["No barrier was sought between the gas and its adsorbed state."], "run_times": ["a search for a fragment's poses with the learned potential PET-MAD (80 atoms): 92 s on 16 vCPUs (AMD EPYC).", "a search for a step's saddles with the learned potential PET-MAD (80 atoms): 896 s on 16 vCPUs (AMD EPYC).", "rev-vdW-DF2 search for a saddle and its ends in our DFT code, with the learned potential PET-MAD choosing the steps (80 atoms): 595 s on 16 vCPUs (AMD EPYC).", "rev-vdW-DF2 relaxation of a slab in our DFT code (76 atoms): 85 s on 16 vCPUs (Intel Xeon).", "rev-vdW-DF2 single point on a slab in our DFT code, with a search for lower electronic states, 3 runs (76 to 80 atoms): 46 to 627 s each on 16 vCPUs (AMD EPYC, Intel Xeon).", "r²SCAN+rVV10 single point on a slab in our DFT code, with a search for lower electronic states, 2 runs (76 to 80 atoms): 208 to 344 s each on 16 vCPUs (AMD EPYC, Intel Xeon).", "optB88-vdW single point on a slab in our DFT code, with a search for lower electronic states, 2 runs (76 to 80 atoms): 71 to 149 s each on 16 vCPUs (AMD EPYC, Intel Xeon).", "RPBE single point on a slab in our DFT code, with a search for lower electronic states, 2 runs (76 to 80 atoms): 76 to 78 s each on 16 vCPUs (AMD EPYC).", "searches for saddles and their ends with a learned potential, and not DFT (80 atoms): 21 s on one shared H100.", "rev-vdW-DF2 force constants of an adsorbate by finite differences in our DFT code (80 atoms): 707 s on 16 vCPUs (AMD EPYC)."]}